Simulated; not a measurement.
{"formula": "CsUIrO6", "space_group": "Imma", "property": "refractive index and optical absorption", "method": {"name": "r²SCAN by independent particles, moved to HSE06's gap, without excitons, local fields, phonons or spin–orbit coupling", "program": "dft"}, "notes": ["Optical spectrum by independent particles, in the DFT code with r²SCAN, without excitons, local fields, phonons or spin–orbit coupling. Every transition is moved up by 1.03 eV, which makes the least direct gap 1.14 eV, as in HSE06. That is also its band gap.", "Coordinates of k are in the reciprocal axes of the conventional cell.", "The remaining notes are on the crystal's structure and ground state.", "The magnetic orders were compared without spin–orbit coupling, which is strong on Ir, and can change which is lowest.", "r²SCAN can choose the wrong magnetic order, or give one to a crystal that really has none."], "caution": "Some of these results are doubtful; see the notes after them.", "structure": {"cell": {"a": 7.192, "b": 7.871, "c": 10.664}, "sites": [["Cs", "4e", 0, 0.25, 0.6162], ["U", "4a", 0, 0, 0], ["Ir", "4c", 0.25, 0.25, 0.25], ["O", "4e", 0, 0.25, 0.2922], ["O", "4e", 0, 0.25, 0.9244], ["O", "16j", 0.2047, 0.0727, 0.1232]], "relaxed_in": "r²SCAN", "starting_structure": "a calculated one from the Alexandria database"}, "values": {"refractive_index_at_589_nm": null, "onset_of_direct_absorption_at_1_per_μm_eV": null}, "ground_state": {"method": "r²SCAN", "program": "dft", "energy_above_hull_meV_per_atom": 18, "magnetic_order": "antiferromagnetic"}, "notes_on_the_results": {"notes": ["The unshifted direct gap is under 0.15 eV. The dipoles grow as one over that gap, and a shift doesn't shrink them, so the absorption near the edge can be far too high. So none of the figures in these notes is given as a value.", "The transition across r²SCAN's least direct gap, at a point near k = (0, 0, 0.15), is weak: its Kane energy 2|p|²/m is 0.01 eV, as a mean over polarisations (0.00 along a, 0.00 along b and 0.04 along c). No transition at that point up to 3.0 eV higher has a mean Kane energy of 1 eV.", "Averaged over polarisations, absorption reaches 1 per μm (10⁴ cm⁻¹) at 1.14 eV, which is at the band gap of 1.14 eV, and 10 per μm at 1.54 eV. At 589 nm (2.10 eV) it is 43 per μm.", "Up to 8 eV, the mean ε₂, smoothed by 0.1 eV, has peaks of 31 at 1.7 eV, 5.7 at 3.4 eV, 3.4 at 5.3 eV and 4.5 at 7.5 eV.", "With the ions held, the mean permittivity is 10.48 in the static limit, for a long-wave index of 3.24 and a birefringence of 1.715. At 589 nm the mean refractive index is 0.79 (0.84 along a, 2.18 along b and 2.08 along c), with a birefringence of 1.347. That photon's energy lies above the direct gap, so the index there is the real part of a complex one, and can change fast with the wavelength. The mean index rises by 0.3501 from 656 to 486 nm, for an Abbe number of -0.6, which doesn't count, since the crystal absorbs at or near those wavelengths.", "Sunlight (AM1.5G) offers 42.7 mA/cm² above the band gap of 1.14 eV, of which a film 500 nm thick on a mirror, with no reflection at its front, absorbs 42.7. With only the radiative loss of a perfect absorber with that gap, the film's efficiency would be 33.5%.", "The shift exceeds the gap that it corrects, so the strength of the absorption near the edge is uncertain. In a magnet one shift for all transitions is crude, and those within an ion's own shell, which colour many such crystals, are missing. With uranium, spin–orbit coupling could lower the edge by anything from almost nothing to about 1.2 eV, and no value from this spectrum is corrected for that. If p, d or f levels of uranium and Ir form a band edge, spin–orbit coupling mixes them, which can brighten a weak or forbidden transition, though not one that parity forbids. r²SCAN misplaces the f levels of uranium, so the transitions from or to them are unreliable.", "HSE06 can hold up moments and open a false gap in a compound of a 4d or 5d metal that is really a metal, as many ruthenates and molybdates are.", "The remaining notes are on the crystal's structure and ground state.", "Without a U, the gap in r²SCAN of a compound with moments on an open d shell can be several times too narrow."], "on_the_method": {"known_error": "Our tests don't cover a spectrum that fails its checks."}}, "run_times": {"this_property": ["HSE06 single point with band energies (18 atoms, 3×3×3 k-mesh, bands at 8 k-points, spin-polarised): 10 min on 16 vCPUs (Intel Xeon).", "r²SCAN single point with independent-particle optics, 2 runs (18 atoms, 300 k-points, spin-polarised): 2.2 min (1 k-point for the optics, 56 empty bands) and 41 min (96 empty bands, k·p interpolation between the k-points) on 16 vCPUs (Intel Xeon).", "Together these used 14 vCPU-hours."]}}